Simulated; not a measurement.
{"formula": "V2MoCr", "space_group": "P4/mmm", "property": "Bader charges", "method": {"name": "r²SCAN, with Bader's analysis of the density", "program": "our DFT code", "known_error": "In our tests on over 100 crystals, our DFT code's and VASP's mean charges of an element differed by 0.01 e in the median, and by about 0.3 e at most, in perchlorates, where our DFT code's match a calculation with all the electrons."}, "notes": ["A Bader charge is not an oxidation state: in a salt it's usually smaller, and in an alloy it also counts how the atoms share the space.", "Our own script averages the atoms' charges, and gives any maximum of the density on a bond between two like atoms of a non-metal or metalloid to those atoms.", "Electrons between the atoms, as in an electride, count as an atom's unless the density has a maximum there.", "The remaining notes are on the crystal's structure and ground state.", "r²SCAN puts the magnetic metals Cr, Fe and Co too low in energy beside many of their compounds, so one that has been made can seem unstable, most of all where that element is among its competing phases.", "r²SCAN can give a metal moments that are too large, or that the real one lacks, and can choose the wrong order."], "values": {"mean_charges_e": {"V": 0.54, "Mo": -0.73, "Cr": -0.36}, "mean_basin_volumes_Å3": {"V": 11.2, "Mo": 17.8, "Cr": 14.2}}, "structure": {"cell": {"a": 3, "c": 6.043}, "sites": [["V", "2g", 0, 0, 0.2554], ["Mo", "1c", 0.5, 0.5, 0], ["Cr", "1d", 0.5, 0.5, 0.5]], "relaxed_in": "r²SCAN", "starting_structure": "a calculated one from the Alexandria database"}, "ground_state": {"method": "r²SCAN", "program": "our DFT code", "energy_above_hull_meV_per_atom": 43, "magnetic_order": "antiferromagnetic"}, "run_times": {"this_property": ["Our DFT code, r²SCAN single point with Bader charges (8 atoms, 864 k-points, spin-polarised): 89 s on 4 vCPUs (Intel Xeon)."]}}